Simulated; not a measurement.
{"material": "amorphous SiO₂/largely crystalline HfO₂ with an oxide layer of 50% Rb and 50% Ta", "family": "dipole layers between amorphous silica and largely crystalline hafnia", "design": {"dopant": "Rb", "codopant": "Ta", "share": 50}, "added_cations_1e14_per_cm2": {"Rb": 3.63, "Ta": 3.63}, "method": "Learned potentials made this structure. NEP89 quenched the two films, and PET-MAD relaxed them, and then, with every mass set to 25 u, melted the middle of the stack at 5000 K, held it at 3200 K for 4.5 ps, cooled it to 1400 K in 9 ps and then to 100 K, and relaxed it. r²SCAN at 500 eV (PAW, Γ point, dipole correction) then relaxed it for up to 12 steps, towards 0.12 eV/Å. Atoms tagged 0 stayed where the potentials put them, and those tagged 2 moved as one body. The undoped stacks' and crystalline oxides' values were calculated beforehand in the DFT code, with the same PAW files. A threshold shift is the vacuum step of a blank, which is the same stack with a layer of HfO₂, less this stack's.", "check_against_measurements": "This method missed its check: for six elements, differences between mean shifts were 0.32 V off, where 0.25 was allowed and predicting no change gives 0.44. That supports a large change's direction, and not its size. The other quantities are unchecked. No measured shift was compared for Rb.", "limits": "There is no silicon channel, gate metal or fixed charge, and the layer was put at the interface by hand. The potentials have no explicit long-range electrostatics. PET-MAD's energies favour large dipoles more than r²SCAN's do, so it probably exaggerates differences between layers. The slab's free faces can set its gap. The melt's height is fixed by an assumed volume for each oxide, which the added thickness mostly repeats.", "note": "This is one small glass. Its step scatters from glass to glass by 0.6 to 1.2 V, depending on the layer, so only the mean of many is a prediction. A state's shares are as the DFT code divides it among the atoms, and another division would give other shares.", "zero_of_the_shifts": "The blank only adds HfO₂ to HfO₂, which should shift nothing, yet its vacuum step lies 0.26 ± 0.05 V from that of the stack with no layer, for an unknown cause. So the zero of these shifts is unsure by about that much, and those from the blank were mostly more negative than the measured ones.", "threshold_shift_of_all_cells_V": {"mean": -1.18, "standard_error": 0.084, "cells": 128, "mean_from_the_stack_with_no_layer": -0.916}, "r2SCAN": {"vacuum_step_hafnia_less_silica_eV": -0.409, "slab_gap_eV": 3.698, "highest_filled_state_shares": {"Si": 0.06, "O": 0.92, "Hf": 0.0, "Ta": 0.0, "Rb": 0.01}, "lowest_empty_state_shares": {"Si": 0.01, "O": 0.35, "Hf": 0.09, "Ta": 0.55, "Rb": 0.0}, "threshold_shift_V": -1.064, "largest_force_left_eV_per_angstrom": 0.1, "dopants": {"Rb": {"effective_coordination_number": 7.43, "oxygen_bond_angstrom": 3.09, "share_of_its_oxygens_on_Si": 0.61, "share_of_its_oxygens_on_Hf": 0.35}, "Ta": {"effective_coordination_number": 5.08, "oxygen_bond_angstrom": 1.947, "share_of_its_oxygens_on_Si": 0.22, "share_of_its_oxygens_on_Hf": 0.67}}, "Si_O_Si_bridges": 45, "oxygens_on_one_Si": 6, "O_O_bonds": 0}, "structure_from_the_learned_potentials": {"cell_angstrom": [10.5, 10.5, 29.0], "elements": "Si Si O O O O O Si O O Si O O O Si O O O Si O O Si Si O O O O Si O O O O Si O Si O Si O Si O O O O O Si O Si Si Si O O Si Si O O O O O O Si O O O O O Si O Si Si O Si O O O O Hf O Hf Hf Hf O O O O O O Hf Hf Hf O O O Hf Hf Hf O O O O O Hf O O O O Hf Hf O O Hf O Hf O O O Hf Hf O O O Hf Hf O O Hf O Hf Hf O Hf O Hf O O O O O O O O O O O O O Ta Ta O Rb Ta O O O O O Rb O O Ta O O O Rb Rb", "tags": "00011101010000001100100100011011000111101101111110000000010110110001011022212212211211211212211211212222111122221212121212111122212211111111222211111111111111111111", "positions_angstrom": [[7.484, 8.54, 5.976], [7.099, 0.85, 5.964], [1.597, 6.34, 5.634], [5.074, 0.04, 11.741], [5.403, 4.298, 11.941], [10.26, 0.67, 10.937], [4.735, 9.194, 8.642], [1.605, 7.922, 10.839], [6.748, 2.186, 5.098], [0.126, 8.524, 10.63], [2.865, 2.581, 6.101], [6.34, 3.605, 7.208], [8.898, 7.745, 6.022], [1.711, 3.65, 5.664], [1.023, 4.974, 6.275], [5.766, 0.5, 6.864], [3.791, 2.13, 12.523], [10.175, 4.938, 12.821], [5.43, 6.338, 5.739], [4.28, 2.982, 5.461], [6.486, 2.232, 10.85], [6.027, 9.98, 8.114], [9.657, 0.68, 7.794], [8.09, 4.092, 11.47], [5.428, 6.012, 7.354], [2.886, 7.628, 7.59], [1.308, 4.886, 7.877], [4.177, 0.633, 13.028], [1.664, 6.505, 10.051], [9.919, 5.189, 6.083], [6.619, 0.07, 9.503], [10.498, 3.134, 11.089], [6.574, 5.019, 7.991], [10.076, 2.051, 8.589], [5.82, 3.424, 5.668], [1.846, 1.689, 9.833], [5.625, 0.923, 10.473], [2.774, 10.262, 13.361], [3.811, 3.716, 11.96], [6.456, 7.503, 5.31], [4.395, 1.301, 9.51], [9.936, 5.288, 9.958], [7.07, 8.876, 7.524], [2.926, 4.623, 12.844], [6.592, 3.854, 10.948], [6.433, 4.734, 9.568], [9.653, 4.502, 11.345], [1.603, 9.076, 13.576], [9.602, 9.771, 10.463], [3.097, 2.569, 7.7], [2.08, 8.963, 5.504], [1.762, 10.338, 6.335], [2.645, 7.499, 5.986], [8.332, 1.097, 6.984], [2.472, 10.2, 7.778], [7.482, 9.965, 5.164], [10.321, 6.966, 8.034], [2.7, 8.822, 10.049], [4.007, 6.961, 5.296], [0.597, 5.884, 8.997], [1.999, 7.945, 12.416], [2.395, 1.121, 5.58], [9.36, 9.992, 8.867], [3.511, 3.609, 10.302], [0.201, 0.15, 6.664], [9.241, 6.435, 6.913], [7.943, 5.784, 7.604], [0.292, 1.939, 10.08], [3.154, 8.936, 8.512], [8.404, 9.488, 11.512], [3.202, 2.369, 9.304], [5.884, 4.93, 5.012], [5.64, 4.296, 21.972], [5.643, 7.796, 21.965], [8.168, 0.803, 22.166], [0.599, 7.743, 19.747], [8.165, 7.801, 22.163], [4.384, 0.796, 23.549], [5.378, 1.107, 19.933], [9.634, 4.298, 23.561], [2.914, 7.793, 22.156], [9.227, 8.537, 16.845], [4.429, 5.605, 19.581], [0.393, 0.809, 21.968], [7.968, 4.159, 14.384], [1.701, 6.015, 20.322], [4.385, 4.294, 23.555], [8.133, 2.325, 18.414], [7.476, 7.757, 15.973], [5.674, 2.548, 23.929], [0.081, 6.463, 18.102], [0.39, 4.296, 21.978], [9.634, 7.799, 23.55], [0.183, 4.538, 17.417], [2.764, 4.325, 19.72], [3.234, 2.542, 23.984], [1.726, 2.601, 20.337], [9.946, 3.134, 18.619], [0.426, 9.551, 23.912], [7.014, 9.71, 16.384], [1.802, 9.547, 22.445], [0.392, 7.795, 21.967], [2.918, 0.799, 22.159], [3.235, 9.544, 23.97], [0.061, 3.578, 15.501], [0.616, 1.016, 19.675], [5.987, 4.38, 19.842], [6.926, 4.068, 18.08], [8.484, 6.054, 23.983], [9.637, 0.8, 23.552], [5.645, 0.806, 21.97], [1.798, 2.546, 22.458], [4.081, 8.192, 18.649], [5.674, 9.547, 23.917], [4.451, 2.939, 19.716], [7.05, 6.049, 22.454], [5.929, 0.923, 16.171], [8.166, 4.3, 22.175], [4.211, 0.334, 16.92], [3.236, 6.049, 23.98], [5.597, 7.603, 19.684], [7.053, 9.551, 22.453], [5.479, 3.083, 15.843], [1.536, 0.755, 18.027], [7.968, 9.452, 18.56], [7.049, 2.567, 20.292], [4.383, 7.794, 23.544], [1.798, 6.044, 22.457], [8.487, 9.55, 23.981], [3.031, 9.848, 18.167], [0.424, 6.051, 23.929], [7.05, 2.55, 22.46], [6.866, 7.744, 18.076], [2.1, 4.256, 17.903], [3.791, 0.114, 19.776], [6.559, 0.868, 18.312], [6.898, 6.077, 20.36], [8.545, 6.808, 12.037], [9.299, 8.441, 19.592], [8.8, 5.161, 16.538], [8.486, 2.549, 23.988], [5.674, 6.048, 23.921], [0.426, 2.546, 23.932], [2.914, 4.295, 22.172], [1.452, 8.45, 17.807], [6.945, 4.227, 16.066], [8.811, 8.233, 13.031], [9.306, 7.101, 14.75], [2.589, 2.347, 15.655], [9.675, 5.005, 14.673], [9.17, 0.633, 19.02], [0.796, 5.924, 15.735], [7.798, 2.215, 16.439], [6.617, 9.475, 20.172], [0.009, 9.374, 13.345], [8.782, 1.554, 13.404], [1.384, 9.597, 20.228], [7.239, 8.45, 14.022], [0.376, 7.654, 16.467], [6.337, 6.024, 15.816], [5.158, 0.654, 14.302], [1.616, 8.483, 15.103], [5.769, 7.621, 11.116], [3.556, 6.069, 14.936]]}, "structure_after_r2SCAN": {"cell_angstrom": [10.5, 10.5, 29.0], "elements": "Si Si O O O O O Si O O Si O O O Si O O O Si O O Si Si O O O O Si O O O O Si O Si O Si O Si O O O O O Si O Si Si Si O O Si Si O O O O O O Si O O O O O Si O Si Si O Si O O O O Hf O Hf Hf Hf O O O O O O Hf Hf Hf O O O Hf Hf Hf O O O O O Hf O O O O Hf Hf O O Hf O Hf O O O Hf Hf O O O Hf Hf O O Hf O Hf Hf O Hf O Hf O O O O O O O O O O O O O Ta Ta O Rb Ta O O O O O Rb O O Ta O O O Rb Rb", "tags": "00011101010000001100100100011011000111101101111110000000010110110001011022212212211211211212211211212222111122221212121212111122212211111111222211111111111111111111", "positions_angstrom": [[7.484, 8.54, 5.976], [7.099, 0.85, 5.964], [1.597, 6.34, 5.634], [5.058, 0.102, 11.66], [5.442, 4.35, 11.921], [10.432, 0.612, 10.858], [4.735, 9.194, 8.642], [1.565, 7.907, 10.818], [6.748, 2.186, 5.098], [0.063, 8.464, 10.612], [2.865, 2.581, 6.101], [6.34, 3.605, 7.208], [8.898, 7.745, 6.022], [1.711, 3.65, 5.664], [1.023, 4.974, 6.275], [5.766, 0.5, 6.864], [3.744, 2.244, 12.354], [10.272, 5.162, 12.612], [5.43, 6.338, 5.739], [4.28, 2.982, 5.461], [6.548, 2.263, 10.854], [6.027, 9.98, 8.114], [9.657, 0.68, 7.794], [8.115, 4.148, 11.455], [5.428, 6.012, 7.354], [2.886, 7.628, 7.59], [1.308, 4.886, 7.877], [4.133, 0.757, 12.876], [1.629, 6.476, 10.064], [9.919, 5.189, 6.083], [6.639, 0.12, 9.459], [10.454, 3.091, 11.114], [6.574, 5.019, 7.991], [10.076, 2.051, 8.589], [5.82, 3.424, 5.668], [1.899, 1.824, 9.846], [5.67, 0.984, 10.431], [2.726, 10.407, 13.152], [3.834, 3.846, 11.891], [6.456, 7.503, 5.31], [4.453, 1.424, 9.482], [9.909, 5.209, 9.842], [7.07, 8.876, 7.524], [2.994, 4.775, 12.802], [6.628, 3.882, 10.944], [6.445, 4.736, 9.558], [9.67, 4.505, 11.268], [1.585, 9.226, 13.431], [9.638, 9.788, 10.406], [3.097, 2.569, 7.7], [2.08, 8.963, 5.504], [1.762, 10.338, 6.335], [2.645, 7.499, 5.986], [8.332, 1.097, 6.984], [2.472, 10.2, 7.778], [7.482, 9.965, 5.164], [10.321, 6.966, 8.034], [2.649, 8.811, 10.025], [4.007, 6.961, 5.296], [0.59, 5.874, 8.976], [1.981, 7.996, 12.379], [2.395, 1.121, 5.58], [9.371, 9.97, 8.823], [3.552, 3.773, 10.226], [0.201, 0.15, 6.664], [9.241, 6.435, 6.913], [7.943, 5.784, 7.604], [0.334, 1.951, 10.061], [3.154, 8.936, 8.512], [8.385, 9.648, 11.394], [3.252, 2.477, 9.298], [5.884, 4.93, 5.012], [5.684, 4.834, 21.652], [5.686, 8.334, 21.646], [8.212, 1.341, 21.846], [0.599, 8.236, 19.477], [8.209, 8.339, 21.843], [4.427, 1.334, 23.23], [5.363, 1.621, 19.636], [9.677, 4.836, 23.242], [2.957, 8.331, 21.837], [9.21, 8.895, 16.57], [4.49, 6.118, 19.264], [0.437, 1.347, 21.648], [8.033, 4.48, 14.133], [1.768, 6.535, 20.008], [4.429, 4.832, 23.235], [8.147, 2.755, 18.139], [7.429, 8.151, 15.802], [5.717, 3.086, 23.609], [0.078, 6.827, 17.864], [0.433, 4.834, 21.658], [9.678, 8.337, 23.23], [0.248, 4.882, 17.195], [2.832, 4.843, 19.438], [3.278, 3.08, 23.664], [1.784, 3.134, 20.025], [10.02, 3.477, 18.428], [0.469, 10.089, 23.592], [7.053, 10.149, 16.15], [1.846, 10.085, 22.125], [0.435, 8.333, 21.648], [2.961, 1.337, 21.839], [3.279, 10.082, 23.65], [0.143, 3.871, 15.299], [0.602, 1.6, 19.346], [6.046, 4.892, 19.538], [6.92, 4.477, 17.771], [8.528, 6.592, 23.663], [9.681, 1.338, 23.233], [5.688, 1.344, 21.65], [1.842, 3.084, 22.138], [4.056, 8.634, 18.341], [5.717, 10.085, 23.597], [4.492, 3.453, 19.428], [7.094, 6.587, 22.135], [5.9, 1.314, 15.961], [8.209, 4.838, 21.855], [4.209, 0.784, 16.781], [3.279, 6.587, 23.661], [5.567, 8.093, 19.413], [7.096, 10.089, 22.134], [5.494, 3.431, 15.542], [1.551, 1.274, 17.735], [7.97, 9.918, 18.289], [7.097, 3.071, 19.986], [4.426, 8.332, 23.225], [1.841, 6.582, 22.137], [8.53, 10.088, 23.661], [2.977, 10.292, 18.0], [0.468, 6.589, 23.609], [7.093, 3.088, 22.14], [6.816, 8.194, 17.796], [2.181, 4.721, 17.611], [3.845, 0.52, 19.574], [6.568, 1.351, 18.039], [6.938, 6.594, 20.04], [8.326, 6.948, 11.949], [9.29, 8.867, 19.278], [8.852, 5.384, 16.329], [8.53, 3.087, 23.669], [5.717, 6.586, 23.602], [0.469, 3.084, 23.612], [2.958, 4.833, 21.852], [1.385, 8.893, 17.574], [6.978, 4.564, 15.774], [8.739, 8.379, 12.883], [9.301, 7.345, 14.573], [2.633, 2.693, 15.31], [9.741, 5.288, 14.463], [9.177, 1.058, 18.691], [0.794, 6.239, 15.52], [7.833, 2.598, 16.166], [6.653, 9.965, 19.873], [-0.001, 9.512, 13.2], [9.056, 1.66, 13.562], [1.404, 10.112, 19.884], [7.186, 8.743, 13.842], [0.35, 7.979, 16.27], [6.379, 6.366, 15.555], [5.076, 0.849, 14.164], [1.685, 8.732, 14.97], [5.558, 7.515, 11.349], [3.549, 6.231, 15.009]]}, "run_times": ["melt and quench of 2 cells with the learned potential PET-MAD, 64 runs (164 atoms): 2,657 to 6,683 s each on 4 vCPUs (AMD EPYC, Intel Xeon).", "r²SCAN relaxation, 128 runs (164 atoms): 102 to 1,099 s each on 16 vCPUs (AMD EPYC, Intel Xeon).", "HSE06 single point, 4 runs (164 atoms): 450 to 1,037 s each on 16 vCPUs (AMD EPYC, Intel Xeon)."]}